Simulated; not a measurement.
{"material": "amorphous Hf₈₅Sc₈Si₇ oxynitride with 12% N", "family": "amorphous high-κ oxides", "design": {"base": "Hf", "second": "Si", "second_percent": 7, "third": "Sc", "third_percent": 8, "fourth": null, "fourth_percent": 0, "nitrogen": 12}, "nominal_atomic_percent": {"Hf": 29.83, "N": 7.79, "O": 57.11, "Sc": 2.81, "Si": 2.46}, "method": "One cell of this glass, which learned potentials quenched from the melt and DFT then relaxed. One cell's values scatter about the glass's. Springs kept the hot anions from pairing. So fast a quench leaves more disorder than a real glass has, and the composition may really crystallise or unmix. VASP then calculated the cells in r²SCAN+rVV10 at one k-point, without spin. A cell counts as relaxed if no force is over 0.15 eV/Å. A learned potential proposes how the ions follow a strain or a field, and directions in which it slides are pinned. That can leave one cell's modulus a fifth too high. The moduli are Voigt's averages, an upper bound. Neighbours are counted within 1.32 times the cation's usual distance to its three nearest anions, and their means are over the cations. The mean bond length averages each kind of bond's median. The formation energy is from the elements' crystals and molecules, whose runs had their own cutoff and k-meshes, with no correction. The electrons' responses are plain r²SCAN's. The spectrum is of independent electrons on a finer mesh, with the empty bands raised by HSE06's shift. Tauc's line is fitted where α is 30,000 to 200,000 per cm, and no gap is given where it ends well below the cells' lowest transitions. The index is at 633 nm, from ε∞ in a finite field, with that spectrum's dispersion.", "check_against_measurements": {"summary": "Against measurements on dense films and bulk glasses of oxides and oxynitrides, this method's mean error, and its root-mean-square error in a change, were: density 1% low and 5% (45 cases); Young's modulus 18% low and 21% (29 cases); index 1% high and 3% (34 cases); dielectric constant κ 3% low and 37% (76 cases); Tauc gap 13% low and 23% (31 cases, and 1 with no value). Over amorphous materials of all sorts, they were 1% high and 2% for 50 bond lengths, and 1% high and 13% for 53 coordination numbers. No formation energy or thermal conductivity was compared.", "properties": {"density": {"bar": "met", "least_change_taken_as_resolved": "12%"}, "Young's modulus": {"bar": "missed, with an error in a change of 21% (23% among films), against a bar of 11% and 64% for predicting no change", "least_change_taken_as_resolved": "26%"}, "refractive index": {"bar": "missed, with an error in a change of 4.1% among films, against a bar of 3.5% and 19% for predicting no change", "least_change_taken_as_resolved": "7%"}, "dielectric constant κ": {"bar": "missed, with an error in a change of 37% (45% among films), against a bar of 15% and 90% for predicting no change", "least_change_taken_as_resolved": "57%"}, "Tauc gap": {"bar": "missed, with an error in a change of 23%, against a bar of 9% and 39% for predicting no change", "least_change_taken_as_resolved": "26%"}, "mean bond length": {"bar": "missed, with an error in a change of 2.7% among films, against a bar of 2% and 22% for predicting no change", "least_change_taken_as_resolved": "4%"}, "mean coordination number": {"bar": "missed, with an error in a change of 13% (15% among films), against a bar of 10% and 69% for predicting no change", "least_change_taken_as_resolved": "17%"}}}, "atoms_in_the_cell": {"Hf": 29, "N": 7, "O": 56, "Sc": 3, "Si": 2}, "density_g_per_cm3": 9.23, "youngs_modulus_gpa": 145.541, "mean_coordination": 6.441, "mean_bond_length_angstrom": 2.105, "formation_energy_ev_per_atom": -3.451, "static_dielectric_constant": 22.181, "refractive_index": 2.192, "tauc_gap_ev": 4.294, "bulk_modulus_gpa": 150.742, "shear_modulus_gpa": 54.344, "electronic_dielectric_constant": 4.634, "hse06_gap_between_levels_at_gamma_ev": 4.464, "failures": [], "structure_from_the_learned_potential": {"cubic_cell_side_angstrom": 10.495, "positions_angstrom": {"Hf": [[0.596, 8.249, 0.484], [5.079, 4.698, 9.544], [7.707, 0.88, 3.978], [0.936, 4.42, 9.422], [2.046, 9.329, 2.968], [4.153, 7.31, 4.875], [9.79, 3.509, 3.257], [0.714, 0.986, 8.687], [4.696, 0.023, 4.119], [6.646, 0.982, 7.519], [0.93, 6.359, 3.942], [5.727, 7.72, 7.716], [6.795, 2.969, 1.584], [2.768, 5.495, 6.852], [9.011, 0.453, 0.676], [1.735, 1.654, 1.596], [2.874, 2.012, 6.641], [6.949, 5.606, 3.534], [4.536, 3.519, 4.03], [6.607, 4.815, 6.819], [10.427, 3.668, 6.384], [2.537, 4.954, 1.631], [8.028, 6.104, 10.274], [4.668, 7.686, 1.703], [9.005, 9.228, 8.168], [2.198, 8.891, 6.818], [7.688, 8.399, 5.367], [3.056, 7.212, 9.567], [3.863, 1.483, 9.419]], "N": [[7.086, 9.268, 7.295], [3.697, 7.374, 7.542], [3.938, 8.743, 3.358], [6.505, 6.094, 8.707], [2.05, 7.127, 5.534], [0.643, 5.497, 7.517], [6.253, 6.871, 5.89]], "O": [[4.127, 9.323, 5.825], [4.69, 1.725, 7.582], [7.131, 3.01, 7.817], [2.308, 2.681, 8.536], [10.154, 9.774, 9.851], [3.113, 0.578, 2.616], [1.367, 6.213, 0.162], [7.661, 9.33, 10.182], [0.56, 1.897, 3.233], [9.265, 7.461, 0.865], [5.531, 0.246, 9.43], [0.811, 1.702, 6.546], [0.718, 10.169, 1.608], [8.465, 2.09, 2.443], [2.913, 5.222, 8.957], [0.595, 7.864, 2.731], [0.222, 9.848, 7.277], [7.505, 1.681, 0.133], [8.899, 10.107, 5.078], [6.728, 6.802, 1.249], [4.735, 4.424, 7.544], [0.697, 4.822, 2.525], [9.227, 2.426, 5.006], [1.811, 3.438, 0.486], [9.488, 4.702, 10.038], [9.175, 7.148, 8.775], [1.551, 8.294, 8.953], [6.543, 9.547, 4.061], [2.8, 6.3, 3.087], [3.888, 1.802, 4.932], [8.681, 5.058, 7.023], [8.652, 0.818, 8.347], [4.749, 2.901, 10.476], [8.178, 4.507, 2.37], [6.971, 4.25, 10.438], [4.147, 5.921, 0.537], [8.205, 7.218, 3.731], [2.756, 8.305, 0.947], [10.328, 1.823, 0.093], [10.278, 2.978, 8.329], [6.554, 4.151, 4.897], [2.236, 0.735, 10.266], [2.574, 0.259, 7.755], [3.076, 3.322, 2.692], [6.494, 1.118, 5.594], [5.89, 1.669, 3.06], [5.052, 8.258, 9.818], [1.624, 9.873, 4.879], [1.97, 3.777, 5.966], [10.102, 4.927, 4.753], [5.806, 9.403, 1.43], [5.571, 4.318, 2.491], [9.381, 7.618, 6.394], [4.02, 5.147, 5.15], [5.365, 6.742, 3.324], [8.509, 10.127, 2.408]], "Sc": [[7.846, 8.3, 2.047], [8.484, 2.954, 9.33], [0.087, 0.624, 5.078]], "Si": [[9.66, 6.338, 7.398], [6.044, 9.497, 10.323]]}}, "structure_relaxed_by_dft": {"cubic_cell_side_angstrom": 10.46, "positions_angstrom": {"Hf": [[0.588, 8.228, 0.472], [5.044, 4.672, 9.506], [7.698, 0.897, 3.97], [0.935, 4.403, 9.405], [2.049, 9.294, 2.937], [4.134, 7.272, 4.853], [9.745, 3.505, 3.22], [0.693, 0.994, 8.659], [4.702, 0.023, 4.114], [6.616, 0.974, 7.492], [0.901, 6.341, 3.93], [5.702, 7.708, 7.674], [6.737, 2.956, 1.552], [2.75, 5.466, 6.827], [9.0, 0.463, 0.694], [1.757, 1.667, 1.609], [2.859, 2.02, 6.621], [6.922, 5.585, 3.521], [4.55, 3.474, 4.018], [6.569, 4.79, 6.789], [10.362, 3.648, 6.353], [2.551, 4.937, 1.644], [7.996, 6.083, 10.251], [4.659, 7.669, 1.693], [8.982, 9.202, 8.137], [2.189, 8.872, 6.801], [7.681, 8.37, 5.332], [3.044, 7.188, 9.538], [3.842, 1.459, 9.388]], "N": [[7.068, 9.241, 7.273], [3.67, 7.339, 7.528], [3.936, 8.717, 3.36], [6.461, 6.06, 8.675], [2.035, 7.087, 5.517], [0.643, 5.472, 7.498], [6.239, 6.827, 5.863]], "O": [[4.142, 9.268, 5.83], [4.672, 1.709, 7.552], [7.108, 2.992, 7.78], [2.296, 2.677, 8.516], [10.128, 9.761, 9.814], [3.128, 0.574, 2.595], [1.366, 6.193, 0.17], [7.652, 9.303, 10.148], [0.553, 1.89, 3.224], [9.226, 7.449, 0.865], [5.518, 0.243, 9.384], [0.799, 1.7, 6.528], [0.698, 10.159, 1.604], [8.43, 2.082, 2.404], [2.913, 5.198, 8.934], [0.585, 7.849, 2.725], [0.24, 9.816, 7.232], [7.473, 1.666, 0.119], [8.868, 10.075, 5.085], [6.7, 6.796, 1.241], [4.703, 4.365, 7.511], [0.691, 4.806, 2.508], [9.172, 2.398, 4.972], [1.835, 3.429, 0.487], [9.457, 4.684, 10.015], [9.136, 7.121, 8.755], [1.526, 8.26, 8.93], [6.547, 9.504, 4.031], [2.795, 6.291, 3.092], [3.859, 1.779, 4.917], [8.644, 5.034, 7.005], [8.647, 0.819, 8.295], [4.745, 2.872, 0.006], [8.138, 4.494, 2.336], [6.944, 4.235, 10.391], [4.13, 5.907, 0.54], [8.205, 7.182, 3.719], [2.739, 8.289, 0.958], [10.28, 1.853, 0.071], [10.243, 2.978, 8.294], [6.544, 4.103, 4.868], [2.214, 0.733, 10.24], [2.573, 0.263, 7.744], [3.054, 3.299, 2.703], [6.431, 1.082, 5.56], [5.864, 1.682, 3.06], [5.039, 8.229, 9.794], [1.658, 9.856, 4.861], [1.939, 3.767, 5.933], [10.034, 4.905, 4.725], [5.789, 9.401, 1.429], [5.53, 4.325, 2.47], [9.356, 7.595, 6.38], [4.023, 5.108, 5.129], [5.364, 6.743, 3.309], [8.492, 10.098, 2.423]], "Sc": [[7.817, 8.284, 2.059], [8.456, 2.945, 9.301], [0.1, 0.61, 5.068]], "Si": [[9.63, 6.312, 7.383], [6.036, 9.468, 10.287]]}}, "run_times": ["melt and quench on the learned potential PET-MAD-S 1.6 (with VASP's single points, to correct its pressure), 6 runs (97 to 102 atoms): 6,273 to 10,234 s each on 4 vCPUs (AMD EPYC).", "r²SCAN+rVV10 relaxation in VASP, 6 runs (97 to 102 atoms): 388 to 1,663 s each on 16 vCPUs (AMD EPYC, Intel Xeon).", "r²SCAN response to a field in VASP, 4 runs (97 to 102 atoms): 2,013 to 4,810 s each on 16 vCPUs (AMD EPYC).", "r²SCAN+rVV10 force constants in VASP, 4 runs (97 to 102 atoms): 610 to 2,033 s each on 16 vCPUs (AMD EPYC, Intel Xeon).", "r²SCAN+rVV10 elastic constants in VASP, 6 runs (97 to 102 atoms): 929 to 1,859 s each on 16 vCPUs (AMD EPYC, Intel Xeon).", "HSE06 levels in VASP, 4 runs (97 to 102 atoms): 282 to 388 s each on 16 vCPUs (AMD EPYC).", "r²SCAN optical spectrum in VASP, 4 runs (97 to 102 atoms): 679 to 1,154 s each on 16 vCPUs (AMD EPYC, Intel Xeon)."]}